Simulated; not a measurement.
{"formula": "Ca6ZnIn", "space_group": "I4/mmm", "property": "plasma frequency and Fermi velocity", "method": {"name": "r²SCAN", "program": "The DFT code and BoltzTraP2 26.3.1", "known_error": "In our tests on 28 metals, its plasma frequencies missed the measured ones by 13% in the median and were mostly too high, most of all in the magnets Fe and FeSn, at 1.7 and 2.6 times the measured."}, "notes": ["BoltzTraP2 interpolated the bands from 525 irreducible k-points. The sums over the Fermi surface are at 300 K, without spin–orbit coupling. The plasma frequency is Drude's, unscreened. All electrons are taken to have one mean free path λ, which isn't calculated. Correlations that make electrons heavier are left out."], "values": {"plasma_frequency_eV": 3.33, "rms_fermi_velocity_1e5_m_per_s": 4.71, "resistivity_times_mean_free_path_1e-16_ohm_m2": 22.8, "lowest_plasma_frequency_eV": 2.84, "highest_plasma_frequency_eV": 4.14, "resistivity_times_mean_free_path_along_best_axis_1e-16_ohm_m2": 15.7, "resistivity_times_mean_free_path_along_worst_axis_1e-16_ohm_m2": 29.4}, "structure": {"cell": {"a": 5.418, "c": 18.905}, "sites": [["Ca", "4e", 0, 0, 0.2509], ["Ca", "8g", 0, 0.5, 0.0952], ["Zn", "2a", 0, 0, 0], ["In", "2b", 0, 0, 0.5]], "relaxed_in": "r²SCAN", "starting_structure": "a calculated one from the Alexandria database"}, "ground_state": {"method": "r²SCAN", "program": "dft", "energy_above_hull_meV_per_atom": 44, "magnetic_order": "none"}, "notes_on_the_results": {"notes": ["The plasma frequency is 2.84 eV in the ab plane and 4.14 along c, with a root mean square of 3.33. On their own k-mesh, these sums have 0.66 states per eV and atom at the Fermi level.", "The resistivity times λ is 29.4 × 10⁻¹⁶ Ω m² in the ab plane and 15.7 along c, with a harmonic mean of 22.8."]}, "run_times": {"this_property": ["r²SCAN single point with band energies (8 atoms, 200 k-points, bands at 38 k-points): 16 s on 4 vCPUs (AMD EPYC).", "r²SCAN single point with band energies, 6 runs (8 atoms, 200 k-points): from 9 s (bands at 87 k-points) to 14 s (bands at 320 k-points) on 16 vCPUs (AMD EPYC), summing to 73 s.", "BoltzTraP2, band interpolation and Boltzmann transport, 4 runs (8 atoms, 7 bands): from 4 s (38 irreducible k-points) to 5 s (525 irreducible k-points) on 4 vCPUs (AMD EPYC), summing to 18 s.", "Together these used 22 vCPU-minutes."]}}